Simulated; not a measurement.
{"formula": "RbAuBrCl2", "space_group": "C2/m", "property": "refractive index and optical absorption", "method": {"name": "r²SCAN+rVV10 by independent particles, moved to HSE06's gap, without excitons, local fields, phonons or spin–orbit coupling", "program": "dft", "known_error": "In our tests on 54 crystals with direct gaps over 1.2 eV, it missed the refractive index measured below the gap by 3% on average, while Abbe numbers were about a quarter too high, and absorption near the edge was often only half the measured."}, "notes": ["If p, d or f levels of Au form a band edge, spin–orbit coupling mixes them, which can shrink the spread between polarisations.", "Coordinates of k are in the reciprocal axes of the conventional cell."], "caution": "The crystal's structure or ground state is in some doubt; see the notes after the results.", "values": {"refractive_index_at_long_wavelengths": 2.54, "electronic_permittivity": 6.65, "refractive_index_at_589_nm": 2.08, "refractive_index_at_589_nm_by_polarisation": {"along c": 1.92, "along b": 2.25, "perpendicular to the bc plane": 2.08}, "birefringence_at_long_wavelengths": 1.006, "birefringence_at_589_nm": 0.331, "abbe_number": null, "onset_of_direct_absorption_at_1_per_μm_eV": 1.23, "onset_above_band_gap_eV": 0.09, "onset_of_direct_absorption_at_10_per_μm_eV": 1.37, "direct_absorption_at_589_nm_per_μm": 42, "efficiency_of_an_ideal_solar_cell_0.5_μm_thick_by_direct_absorption_percent": 29.9}, "structure": {"cell": {"a": 12.318, "b": 7.006, "c": 7.819, "beta": 117.89}, "sites": [["Rb", "4i", 0.2274, 0, 0.7112], ["Au", "2a", 0, 0, 0], ["Au", "2d", 0, 0.5, 0.5], ["Br", "4i", 0.223, 0, 0.1486], ["Cl", "8j", 0.0335, 0.2647, 0.3179]], "relaxed_in": "r²SCAN+rVV10", "starting_structure": "a calculated one, made by putting other elements into a structure from the Materials Project or the Crystallography Open Database and relaxing it with the learned potential PET-OMat"}, "ground_state": {"method": "r²SCAN+rVV10", "program": "dft", "energy_above_hull_meV_per_atom": 10, "magnetic_order": "none"}, "notes_on_the_results": {"notes": ["Every transition is moved up by 0.48 eV, which makes the least direct gap 1.23 eV, as in HSE06. The band gap in HSE06 is 1.14 eV, and without phonons nothing is absorbed between the two.", "The transition across r²SCAN+rVV10's least direct gap, at a point near k = (0, 0.46, 0), is allowed: its Kane energy 2|p|²/m is 2.39 eV, as a mean over polarisations.", "Some polarisation reaches 1 per μm at 1.23 eV, and at 1.78 eV all of them do, a spread of 0.56 eV. The first polarisation lies along c and the last perpendicular to the bc plane, 88° apart.", "Up to 8 eV, the mean ε₂, smoothed by 0.1 eV, has peaks of 8.6 at 1.9 eV, 3.9 at 5.9 eV and 2.3 at 7.5 eV.", "Light of 589 nm lies above the direct gap, so the index there is the real part of a complex one, which we haven't tested and which can change fast with the wavelength. The mean index doesn't rise from 656 nm to 486, where it is 2.76 and 1.68, so it has no Abbe number.", "The mean indices, the absorption, its onsets and the efficiency are from n and k averaged over the three principal polarisations, whose permittivities are the eigenvalues of the complex tensor. The electronic permittivity is the mean of those eigenvalues in the static limit, and so needn't be the mean index squared. At 589 nm the three polarisations have indices of 1.93, 2.07 and 2.25, and coefficients 4πk/λ of 61, 2.8 and 61 per μm. The onsets that are given for single polarisations are for linear ones, which needn't be these. Where the polarisations differ much, a real film or powder can be far from their mean, depending on its grains' size and orientation. Strong transitions at lower photon energies push at least one polarisation's ε₁ near or below zero there. Local fields and those transitions' lifetimes would move and weaken that resonance, so the values at this wavelength are only rough.", "Sunlight (AM1.5G) offers 42.8 mA/cm² above the band gap of 1.14 eV, of which a film 500 nm thick on a mirror, with no reflection at its front, absorbs 38.4 by direct transitions. With only the radiative loss of a perfect absorber with that gap, a film's efficiency would be 29.9%.", "The onsets share the error of HSE06's gap. In our one test on a compound with trivalent Cu, Ag or Au, the mixed-valent AgO, HSE06's gap was a few tenths of an eV narrower than the measured one. But that measurement is probably of its wider, direct gap, so the test may show no error. HSE06 often overstates other metals' gaps between d levels.", "The remaining notes are on the crystal's structure and ground state.", "In our tests on compounds of Rh, Ir, Pd, Pt or Au with oxygen or a halogen, so narrow a gap in r²SCAN+rVV10 was typically 45 to 65% narrower than HSE06's, which may itself be too wide."]}, "run_times": {"this_property": ["HSE06 single point with band energies (10 atoms, 48 k-points, bands at 8 k-points): 30 s on 16 vCPUs (Intel Xeon).", "r²SCAN+rVV10 single point with independent-particle optics (10 atoms, 120 k-points, 60-point k-mesh for the optics, 102 bands, k·p interpolation between the k-points): 1.8 min on 4 vCPUs (Intel Xeon).", "r²SCAN+rVV10 single point with independent-particle optics (10 atoms, 120 k-points, 1 k-point for the optics, 17 empty bands): 69 s on 4 vCPUs (Intel Xeon).", "Together these used 20 vCPU-minutes."]}}